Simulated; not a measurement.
{"molecule": "Hf(OEt)3", "what": "How triethoxohafnium ionises, takes up an electron and breaks into ions, in the gas", "formula": "C6H15HfO3", "ligands": {"OEt": "ethoxo"}, "about": "Each species is calculated as one molecule in vacuum, in its lowest form found. Molecules are chosen to fill series, and some have never been made.", "series": ["The ions of M(OEt)3, in the gas", "The ions of HfX3, in the gas", "The ions of HfCl₃₋ₙ(OEt)ₙ, in the gas", "The ions of Hf(NMe2)₃₋ₙ(OEt)ₙ, in the gas", "The ions of Hf(OEt)ₙ, in the gas", "Ions by the loss of OEt from M(OEt)3, in the gas", "Ions by the loss of X from HfX3, in the gas", "Ions by the loss of OEt from Hf(OEt)ₙ, in the gas"], "method": {"program": "PySCF 2.15.1, with density fitting. Our own code converges most of its orbitals, by direct minimisation, moves the atoms, and does some of its sums in a faster order.", "structures": "Relaxed in ωB97X-D3(BJ) and def2-TZVP (def2-SVP on C and H past 12 atoms), with core potentials beyond Kr, and with diffuse s and p functions for an anion. Differences of its forces gave the harmonic vibrations. Hirshfeld's charges and spins rest on spherical, spin-restricted Hartree–Fock atoms in their ground configurations, with fractional fillings.", "search": "A neutral's shapes, conformers and spins were searched with the learned potential OrbMol-v2, and then with DFT. Each ion was relaxed in its likely spins, first in def2-SVP, from the neutral's structure, from forms that the potential proposed and, with up to 8 atoms, from stretched and bent ones. It's the lowest form that any start reached, even if its bonds changed. Other isomers weren't searched for, and may lie lower.", "energies": "Differences of single points on those structures, with all electrons and scalar relativity (X2C), in x2c-TZVPPall with diffuse s, p and d functions (on H, x2c-TZVPall with a diffuse s). Each electronic state is the lowest found in ωB97X-D3(BJ), and the other methods start from it. Open shells are unrestricted, and so is a singlet where that was found to lower it. The main method is ωB97M-V, whose VV10 term is added after convergence, and B2GP-PLYP is a double hybrid. Each species has the spin that is lowest in ωB97M-V, unless all three other functionals put another lower. PBE0, and r²SCAN more so, tend to spread a hole or an extra electron too widely, which makes such ions too stable. An anion counts only if it holds its electron, in ωB97M-V and at its own structure, since the energy of one that doesn't depends on the basis.", "shared_terms": "Every method's value includes the same spin–orbit shift, from two-component X2C with Boettger's screening, in a split-valence basis, with 30% exact and 70% non-collinear Slater exchange, whose spin part is scaled where a transition metal's spin would otherwise change. In tests that scaling itself lowered a state by up to 0.14 eV (2% of an ionisation energy), and which states had it isn't recorded. The shift can also miss much of a degenerate level's lowering, which matters most in small radicals of heavy metals. Adiabatic values and thresholds are for 0 K, with the same unscaled zero-point energies. Vertical ones have none. An affinity is positive where the anion lies below the neutral.", "neutrals_whose_search_was_refined_in_PBE0-D3(BJ)_in_dft": ["Hf(OEt)3", "OEt"]}, "checks_against_measurements": ["On 24 measured vertical ionisation energies of transition metals' compounds (d⁰ and d¹⁰ halides and oxides, metallocenes and two carbonyls), ωB97M-V is off by a mean of 0.22 eV (2.3%), which passes the limit of 5% that was set beforehand, as do its trends. It had no case like this one, so this counts as unchecked.", "On 23 measured adiabatic ionisation energies of transition metals' compounds (small oxides, carbonyls, Cp compounds and three monofluorides), ωB97M-V is off by a mean of 0.22 eV (2.9%), which passes the limit of 5% that was set beforehand, as do its trends. It had no case like this one, so this counts as unchecked.", "On 36 measured adiabatic electron affinities of transition metals' compounds (mostly oxides and carbonyls, with only two halides), ωB97M-V is off by a mean of 0.20 eV (9.8%), which passes the limit of 12% that was set beforehand, as do its trends. It had no case like this one, so this counts as unchecked.", "On 14 measured vertical detachment energies (two thirds of them of metal halides' closed-shell anions), ωB97M-V is off by a mean of 0.13 eV (2.7%), but that is too few to judge. It gave no value for 1 more. Its mean signed error is -2.0%, and its largest is 0.22 eV. Its differences between related molecules are 17% off, and 5 of the 5 that are clearly not zero have the right sign. The other methods' mean errors are PBE0-D3(BJ) 11.1% on 14, r²SCAN-D4 15.0% on 14, B2GP-PLYP-D3(BJ) 5.4% on 14, CCSD(T) 1.2% on 14.", "On 16 measured thresholds of dissociative ionisation (of halomethanes, three hydrides and three carbonyls), ωB97M-V is off by a mean of 0.25 eV (2.1%), which passes the limit of 3% that was set beforehand, as do its trends. It had no case like this one, so this counts as unchecked.", "Vertical affinities and the other thresholds have no check of their own."], "check_of_the_search": "120 of these molecules, of up to 25 atoms, were drawn at random and calculated again from other starts, with twice the search. Of 63 main-group ones, 59 kept their ionisation energies and adiabatic affinity within 0.05 eV (about 0.5% of an ionisation energy), and in 1 a value changed by over 0.2 eV or only one search found the ion. Of 57 with a transition metal, 54 kept their ionisation energies and adiabatic affinity within 0.05 eV (about 0.5% of an ionisation energy), and in none a value changed by over 0.2 eV or only one search found the ion.", "check_in_a_second_code": "Psi4 1.11 repeated ωB97M-V's single points for 56 small molecules drawn at random, from its own first guess and with no search for the electronic state. Of 99 adiabatic ionisation energies and affinities, 88 agree within 0.02 eV (about 0.2% of an ionisation energy, or 1% of an affinity), and 9 differ by over 0.1 eV. In 8 of those Psi4's total energies are the higher, as they would be if it stopped in a higher state. The median difference is 0.3 meV. ", "doubts": ["Some of these results are doubtful; see the notes after them."], "ionisation": {"vertical_ionisation_energy": {"eV": {"ωB97M-V": 6.1, "PBE0-D3(BJ)": 6.15, "r²SCAN-D4": 6.22, "B2GP-PLYP-D3(BJ)": 6.05}, "agreement": "They agree on its sign, and span 0.17 eV (3% of ωB97M-V's).", "of_which_eV": {"spin–orbit": 0.0}}, "adiabatic_ionisation_energy": {"eV": {"ωB97M-V": 5.79, "PBE0-D3(BJ)": 5.81, "r²SCAN-D4": 5.83, "B2GP-PLYP-D3(BJ)": 5.75}, "agreement": "They agree on its sign, and span 0.08 eV (1% of ωB97M-V's).", "of_which_eV": {"zero-point": 0.06, "spin–orbit": -0.05}}, "the_ion's_relaxation_from_the_neutral's_structure_in_ωB97M-V_eV": -0.31, "the_orbital_that_is_emptied_in_ωB97M-V": {"percent_on": {"Hf 5d": 54, "Hf 6s": 41, "beyond the free atoms' filled and partly filled shells": 4}, "rms_radius_Å": 1.7, "without_that_electron_it_is_a": "singlet"}}, "attachment": {"vertical_electron_affinity": {"eV": {"ωB97M-V": 0.27, "PBE0-D3(BJ)": 0.23, "r²SCAN-D4": 0.19, "B2GP-PLYP-D3(BJ)": 0.32}, "agreement": "They agree on its sign, and span 0.13 eV (48% of ωB97M-V's).", "of_which_eV": {"spin–orbit": 0.0}}, "adiabatic_electron_affinity": {"eV": {"ωB97M-V": 0.33, "PBE0-D3(BJ)": 0.27, "r²SCAN-D4": 0.22, "B2GP-PLYP-D3(BJ)": 0.35}, "agreement": "They agree on its sign, and span 0.13 eV (39% of ωB97M-V's).", "of_which_eV": {"zero-point": 0.06, "spin–orbit": -0.01}}, "anion's_vertical_detachment_energy": {"eV": {"ωB97M-V": 0.38, "PBE0-D3(BJ)": 0.32, "r²SCAN-D4": 0.28, "B2GP-PLYP-D3(BJ)": 0.41}, "agreement": "They agree on its sign, and span 0.13 eV (34% of ωB97M-V's).", "of_which_eV": {"spin–orbit": 0.0}}, "the_ion's_relaxation_from_the_neutral's_structure_in_ωB97M-V_eV": 0.0, "the_extra_electron's_orbital_in_the_relaxed_anion_in_ωB97M-V": {"percent_on": {"Hf 6s": 46, "Hf 5d": 42, "beyond the free atoms' filled and partly filled shells": 7}, "rms_radius_Å": 2.5, "without_that_electron_it_is_a": "doublet"}}, "breaking": {"a_threshold_is": "The least energy that an electron has to bring, for two parts at rest in their lowest forms. An ion can appear later than that, since no barrier or rate of breaking is calculated, and attachment happens only at the molecule's resonances, which aren't calculated either. A negative threshold means that the step gives out energy. To break a bond into neutrals or an ion pair, an electron usually has to excite the molecule first, which can take several eV more than the energy given. Only the breaks that are listed were calculated, and another, such as one within a ligand or the loss of H2 or HX, may need less.", "breaks": [{"parts": [{"species": "Hf(OEt)2", "name": "diethoxohafnium", "spins": {"Hf(OEt)2": "singlet", "Hf(OEt)2⁺": "doublet", "Hf(OEt)2⁻": "doublet"}, "in_ωB97M-V_eV": {"adiabatic ionisation energy": 6.21, "adiabatic electron affinity": 0.1}}, {"species": "OEt", "name": "ethoxyl radical", "spins": {"OEt": "doublet", "OEt⁺": "singlet", "OEt⁻": "singlet"}, "in_ωB97M-V_eV": {"adiabatic ionisation energy, to OEt⁺ (rearranged)": 6.28, "adiabatic electron affinity": 1.55}, "notes": ["OEt⁺ has 1 stretched or broken C–H bond (1.89 Å) and 1 new O–H contact at a bonding distance (0.98 Å).", "In the search's def2-SVP, the lowest form with the neutral's bonds is a triplet 3.9 eV higher, which may not be a minimum."]}], "thresholds": [{"bond dissociation energy at 0 K": "Hf(OEt)3 → Hf(OEt)2 + OEt", "eV": {"ωB97M-V": 4.72, "PBE0-D3(BJ)": 4.82, "r²SCAN-D4": 5.14, "B2GP-PLYP-D3(BJ)": 4.9}, "agreement": "They agree on its sign, and span 0.42 eV (9% of ωB97M-V's).", "of_which_eV": {"zero-point": -0.14, "spin–orbit": 0.03}}, {"dissociative ionisation": "e⁻ + Hf(OEt)3 → Hf(OEt)2⁺ + OEt + 2 e⁻", "eV": {"ωB97M-V": 10.93, "PBE0-D3(BJ)": 10.73, "r²SCAN-D4": 10.81, "B2GP-PLYP-D3(BJ)": 10.93}, "agreement": "They agree on its sign, and span 0.20 eV (2% of ωB97M-V's).", "of_which_eV": {"zero-point": -0.11, "spin–orbit": 0.01}, "dissociation_energy_of_Hf(OEt)3⁺_into_these_in_ωB97M-V_eV": 5.13}, {"dissociative ionisation": "e⁻ + Hf(OEt)3 → Hf(OEt)2 + OEt⁺ (rearranged) + 2 e⁻", "eV": {"ωB97M-V": 11.0, "PBE0-D3(BJ)": 11.22, "r²SCAN-D4": 11.58, "B2GP-PLYP-D3(BJ)": 11.18}, "agreement": "They agree on its sign, and span 0.58 eV (5% of ωB97M-V's).", "of_which_eV": {"zero-point": -0.02, "spin–orbit": 0.03}, "dissociation_energy_of_Hf(OEt)3⁺_into_these_in_ωB97M-V_eV": 5.2}, {"dissociative attachment": "e⁻ + Hf(OEt)3 → Hf(OEt)2⁻ + OEt", "eV": {"ωB97M-V": 4.62, "PBE0-D3(BJ)": 4.6, "r²SCAN-D4": 4.7, "B2GP-PLYP-D3(BJ)": 4.81}, "agreement": "They agree on its sign, and span 0.21 eV (5% of ωB97M-V's).", "of_which_eV": {"zero-point": -0.2, "spin–orbit": -0.03}, "dissociation_energy_of_Hf(OEt)3⁻_into_these_in_ωB97M-V_eV": 4.94}, {"dissociative attachment": "e⁻ + Hf(OEt)3 → Hf(OEt)2 + OEt⁻", "eV": {"ωB97M-V": 3.17, "PBE0-D3(BJ)": 3.36, "r²SCAN-D4": 3.64, "B2GP-PLYP-D3(BJ)": 3.29}, "agreement": "They agree on its sign, and span 0.47 eV (15% of ωB97M-V's).", "of_which_eV": {"zero-point": -0.13, "spin–orbit": 0.03}, "dissociation_energy_of_Hf(OEt)3⁻_into_these_in_ωB97M-V_eV": 3.5}, {"ion pair": "e⁻ + Hf(OEt)3 → Hf(OEt)2⁺ + OEt⁻ + e⁻", "eV": {"ωB97M-V": 9.38, "PBE0-D3(BJ)": 9.27, "r²SCAN-D4": 9.32, "B2GP-PLYP-D3(BJ)": 9.33}, "agreement": "They agree on its sign, and span 0.11 eV (1% of ωB97M-V's).", "of_which_eV": {"zero-point": -0.1, "spin–orbit": 0.01}}]}], "notes": ["In ωB97M-V the lowest dissociative ionisation here is e⁻ + Hf(OEt)3 → Hf(OEt)2⁺ + OEt + 2 e⁻, at 10.93 eV. It's the lowest in the other methods too.", "In ωB97M-V the lowest dissociative attachment here is e⁻ + Hf(OEt)3 → Hf(OEt)2 + OEt⁻, at 3.17 eV. It's the lowest in the other methods too."]}, "structures": [{"species": "Hf(OEt)3", "spin": "doublet", "⟨S²⟩_in_ωB97M-V": 0.75, "in_ωB97X-D3(BJ)": {"parts": [{"part": "Hf", "count": 1, "Hirshfeld_charge_e": 0.64, "Hirshfeld_spin": 0.94}, {"part": "OEt", "count": 3, "distances_Å": {"Hf–O": 1.928}, "Hirshfeld_charge_e": -0.21, "Hirshfeld_spin": 0.02}], "angles_degrees": {"O–Hf–O": [119, 120]}, "zero_point_energy_eV": 5.729, "atoms_Å": "Hf 0.000 0.000 0.000; C 2.348 -0.504 -3.275; C 1.660 -1.559 -2.422; O 0.935 -0.977 -1.374; H 1.606 0.183 -3.712; H 2.913 -0.973 -4.097; H 3.049 0.088 -2.666; H 0.974 -2.163 -3.044; H 2.409 -2.255 -2.001; C -1.864 -0.509 3.597; C -1.582 -1.526 2.500; O -0.918 -0.943 1.414; H -2.493 0.309 3.212; H -0.923 -0.073 3.969; H -2.387 -0.982 4.443; H -0.967 -2.353 2.900; H -2.529 -1.973 2.146; C 0.916 3.588 -1.547; C 0.159 3.304 -0.257; O 0.021 1.928 -0.037; H 0.383 3.157 -2.409; H 1.020 4.673 -1.710; H 1.923 3.144 -1.509; H 0.689 3.756 0.601; H -0.844 3.766 -0.296"}}, {"species": "Hf(OEt)3⁺", "spin": "singlet", "starts_relaxed": {"by the learned potential": 40, "by DFT": 3}, "in_ωB97X-D3(BJ)": {"parts": [{"part": "Hf", "count": 1, "Hirshfeld_charge_e": 1.19}, {"part": "OEt", "count": 3, "distances_Å": {"Hf–O": 1.874}, "Hirshfeld_charge_e": -0.06}], "angles_degrees": {"O–Hf–O": [112]}, "zero_point_energy_eV": 5.787, "atoms_Å": "Hf 0.000 0.000 0.000; C 3.691 -0.300 -1.227; C 2.611 -1.339 -1.456; O 1.354 -0.880 -0.950; H 3.445 0.644 -1.738; H 4.651 -0.663 -1.625; H 3.824 -0.101 -0.151; H 2.474 -1.547 -2.529; H 2.848 -2.288 -0.950; C 1.005 -0.105 3.758; C 0.004 -1.038 3.106; O -0.193 -0.683 1.734; H 0.650 0.937 3.727; H 1.984 -0.166 3.257; H 1.147 -0.385 4.813; H 0.347 -2.083 3.134; H -0.978 -0.984 3.601; C 2.115 3.118 0.903; C 0.765 3.176 0.215; O 0.254 1.856 0.009; H 2.845 2.567 0.290; H 2.501 4.137 1.059; H 2.035 2.631 1.888; H 0.028 3.726 0.820; H 0.835 3.661 -0.770"}}, {"species": "Hf(OEt)3⁻", "spin": "singlet", "spins_relaxed": ["singlet", "triplet"], "starts_relaxed": {"by the learned potential": 72, "by DFT": 6}, "in_ωB97X-D3(BJ)": {"parts": [{"part": "Hf", "count": 1, "Hirshfeld_charge_e": 0.12}, {"part": "OEt", "count": 3, "distances_Å": {"Hf–O": 1.954}, "Hirshfeld_charge_e": -0.37}], "angles_degrees": {"O–Hf–O": [117, 120, 122]}, "zero_point_energy_eV": 5.674, "atoms_Å": "Hf 0.000 0.000 0.000; C 2.165 -0.307 -3.418; C 1.616 -1.428 -2.536; O 0.921 -0.935 -1.448; H 1.340 0.323 -3.788; H 2.717 -0.714 -4.284; H 2.845 0.336 -2.835; H 0.955 -2.080 -3.146; H 2.457 -2.066 -2.193; C -2.086 -0.467 3.496; C -1.563 -1.525 2.525; O -0.909 -0.961 1.447; H -2.790 0.206 2.981; H -1.252 0.144 3.878; H -2.604 -0.935 4.353; H -0.879 -2.210 3.069; H -2.414 -2.146 2.172; C 1.014 3.461 -1.640; C 0.215 3.288 -0.349; O 0.018 1.956 -0.035; H 0.485 2.982 -2.479; H 1.164 4.529 -1.877; H 1.999 2.977 -1.543; H 0.749 3.798 0.481; H -0.764 3.802 -0.455"}}], "notes_on_the_results": {"doubts": ["OEt keeps 1 imaginary mode, of up to 64i cm⁻¹, which pushing the atoms that way didn't remove."]}, "run_times": ["ωB97X-D3(BJ) relaxations of a neutral species, with its vibrations, and its single points in four functionals and with spin–orbit coupling, and its ions at that structure, its Hartree–Fock orbitals and its dipole in small fields, in PySCF (25 atoms): 1,843 s on 16 vCPUs (AMD EPYC).", "search over the ions' shapes, conformers and spins, with the learned potential OrbMol-v2, 3 runs (8 to 25 atoms): 68 to 155 s each on 4 vCPUs (AMD EPYC, Intel Xeon).", "ωB97X-D3(BJ) relaxations of a cation, with its vibrations, and its single points in four functionals and with spin–orbit coupling, in PySCF (25 atoms): 1,263 s on 16 vCPUs (AMD EPYC).", "ωB97X-D3(BJ) relaxations of an anion, with its vibrations, and its single points in four functionals and with spin–orbit coupling, in PySCF (25 atoms): 2,081 s on 16 vCPUs (AMD EPYC).", "search over shapes, conformers and spins, with the learned potential OrbMol-v2 (17 atoms): 66 s on 4 vCPUs (AMD EPYC).", "ωB97X-D3(BJ) relaxations of a neutral species, with its vibrations, and its single points in four functionals and with spin–orbit coupling, and its ions at that structure, its Hartree–Fock orbitals and its dipole in small fields, in PySCF (17 atoms): 1,158 s on 8 vCPUs (AMD EPYC).", "ωB97X-D3(BJ) relaxations of a cation, with its vibrations, and its single points in four functionals and with spin–orbit coupling, in PySCF (17 atoms): 1,047 s on 8 vCPUs (AMD EPYC).", "ωB97X-D3(BJ) relaxations of an anion, with its vibrations, and its single points in four functionals and with spin–orbit coupling, in PySCF (17 atoms): 2,186 s on 8 vCPUs (AMD EPYC).", "ωB97X-D3(BJ) relaxations of a neutral species, with its vibrations, and its single points in four functionals and with spin–orbit coupling, and its ions at that structure, its Hartree–Fock orbitals and its dipole in small fields, in PySCF (8 atoms): 363 s on 4 vCPUs (AMD EPYC).", "ωB97X-D3(BJ) relaxations of a cation, with its vibrations, and its single points in four functionals and with spin–orbit coupling, in PySCF (8 atoms): 271 s on 4 vCPUs (AMD EPYC).", "ωB97X-D3(BJ) relaxations of an anion, with its vibrations, and its single points in four functionals and with spin–orbit coupling, in PySCF (8 atoms): 289 s on 4 vCPUs (AMD EPYC)."]}